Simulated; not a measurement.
{"material": "amorphous SiO₂/largely crystalline HfO₂ with an oxide layer of 75% B and 25% In", "family": "dipole layers between amorphous silica and largely crystalline hafnia", "design": {"dopant": "B", "codopant": "In", "share": 25}, "added_cations_1e14_per_cm2": {"B": 5.44, "In": 1.81}, "method": "Learned potentials made this structure. NEP89 quenched the two films, and PET-MAD relaxed them, and then, with every mass set to 25 u, melted the middle of the stack at 5000 K, held it at 3200 K for 4.5 ps, cooled it to 1400 K in 9 ps and then to 100 K, and relaxed it. r²SCAN at 500 eV (PAW, Γ point, dipole correction) then relaxed it for up to 12 steps, towards 0.12 eV/Å. Atoms tagged 0 stayed where the potentials put them, and those tagged 2 moved as one body. The undoped stacks' and crystalline oxides' values were calculated beforehand in the DFT code, with the same PAW files. A threshold shift is the vacuum step of a blank, which is the same stack with a layer of HfO₂, less this stack's.", "check_against_measurements": "This method missed its check: for six elements, differences between mean shifts were 0.32 V off, where 0.25 was allowed and predicting no change gives 0.44. That supports a large change's direction, and not its size. The other quantities are unchecked. No measured shift was compared for B. No measured shift was compared for In.", "limits": "There is no silicon channel, gate metal or fixed charge, and the layer was put at the interface by hand. The potentials have no explicit long-range electrostatics. PET-MAD's energies favour large dipoles more than r²SCAN's do, so it probably exaggerates differences between layers. The slab's free faces can set its gap. The melt's height is fixed by an assumed volume for each oxide, which the added thickness mostly repeats.", "note": "This is one small glass. Its step scatters from glass to glass by 0.6 to 1.2 V, depending on the layer, so only the mean of many is a prediction. A state's shares are as the DFT code divides it among the atoms, and another division would give other shares.", "zero_of_the_shifts": "The blank only adds HfO₂ to HfO₂, which should shift nothing, yet its vacuum step lies 0.26 ± 0.05 V from that of the stack with no layer, for an unknown cause. So the zero of these shifts is unsure by about that much, and those from the blank were mostly more negative than the measured ones. This layer's mean shift is negative from the blank and positive from the stack with no layer, so the calculation doesn't show which way it moves a threshold.", "threshold_shift_of_all_cells_V": {"mean": -0.153, "standard_error": 0.076, "cells": 126, "mean_from_the_stack_with_no_layer": 0.111}, "r2SCAN": {"vacuum_step_hafnia_less_silica_eV": -2.355, "slab_gap_eV": 2.825, "highest_filled_state_shares": {"O": 0.94, "Si": 0.06, "Hf": 0.0, "In": 0.0, "B": 0.0}, "lowest_empty_state_shares": {"O": 0.39, "Si": 0.0, "Hf": 0.6, "In": 0.0, "B": 0.0}, "threshold_shift_V": 0.767, "largest_force_left_eV_per_angstrom": 0.084, "dopants": {"B": {"effective_coordination_number": 2.91, "oxygen_bond_angstrom": 1.368, "share_of_its_oxygens_on_Si": 0.19, "share_of_its_oxygens_on_Hf": 0.62}, "In": {"effective_coordination_number": 4.47, "oxygen_bond_angstrom": 2.092, "share_of_its_oxygens_on_Si": 0.44, "share_of_its_oxygens_on_Hf": 0.44}}, "Si_O_Si_bridges": 43, "oxygens_on_one_Si": 9, "O_O_bonds": 0}, "structure_from_the_learned_potentials": {"cell_angstrom": [10.5, 10.5, 29.0], "elements": "O Si O O Si O O O O O O O Si Si O O Si Si O O Si O O O O O O Si Si O Si Si O Si Si Si O Si O O O Si Si O O O O O Si Si O O Si Si O O O O O O Si O O O O Si O O O O Si O O O O Hf O O Hf O O O O O O O Hf O O O O O O Hf O O O O Hf O O O Hf Hf O O Hf Hf O O O O O O O O Hf O Hf O Hf Hf O Hf O Hf O Hf O Hf Hf O Hf O O Hf O Hf Hf O O Hf O Hf O O O O O O O In B O B O O O B B In B B O", "tags": "11101010001001110000010010011111101100010101111100010010000101001011001012222211221111222121212211221211112221111112122212222121211121212221121111111111111111111111", "positions_angstrom": [[2.126, 2.173, 12.518], [2.052, 8.395, 12.286], [10.176, 1.952, 11.534], [10.174, 3.996, 5.412], [6.053, 2.433, 11.8], [6.128, 1.006, 5.89], [5.657, 1.73, 10.338], [4.032, 7.667, 8.514], [0.287, 7.834, 7.728], [8.171, 8.088, 8.078], [8.444, 9.105, 12.246], [9.475, 1.37, 5.804], [5.433, 10.312, 6.785], [4.303, 4.443, 9.487], [9.799, 8.568, 10.064], [0.544, 9.033, 12.346], [9.619, 8.668, 8.478], [2.504, 10.096, 7.046], [2.319, 4.42, 5.791], [2.261, 8.677, 6.244], [0.765, 8.012, 6.184], [6.919, 7.295, 10.113], [1.303, 0.606, 6.673], [10.314, 9.224, 5.573], [7.595, 7.862, 14.479], [5.412, 8.695, 6.467], [7.575, 3.194, 5.714], [0.446, 5.93, 12.925], [5.648, 7.789, 10.98], [4.661, 6.548, 11.201], [7.24, 8.932, 13.283], [8.9, 2.459, 10.673], [9.643, 3.804, 9.999], [4.936, 7.294, 7.21], [4.561, 5.142, 12.014], [0.626, 2.65, 12.676], [6.409, 2.52, 8.017], [6.594, 1.3, 9.078], [6.242, 6.45, 7.657], [5.8, 4.684, 9.468], [8.523, 5.543, 8.636], [9.76, 8.349, 11.655], [10.264, 0.127, 6.457], [8.16, 1.399, 9.612], [10.465, 2.144, 14.105], [3.058, 9.352, 13.067], [3.475, 4.453, 10.884], [6.065, 8.125, 12.526], [9.132, 2.937, 6.121], [0.816, 5.0, 6.045], [6.099, 10.469, 8.267], [2.373, 8.235, 10.672], [6.217, 2.586, 6.391], [9.75, 4.507, 8.51], [0.532, 4.335, 12.657], [9.269, 3.171, 7.725], [0.504, 5.069, 7.643], [4.152, 6.164, 6.333], [0.719, 6.55, 5.48], [4.801, 9.062, 10.394], [3.755, 4.588, 6.564], [4.637, 5.663, 13.58], [2.544, 9.824, 8.638], [3.454, 4.271, 8.127], [9.824, 6.739, 12.014], [7.463, 6.754, 8.649], [9.392, 0.023, 14.599], [5.682, 4.004, 12.076], [3.888, 0.28, 6.644], [4.923, 3.544, 6.065], [3.404, 8.753, 9.562], [9.679, 10.195, 7.92], [1.043, 5.99, 18.012], [2.902, 2.379, 21.568], [0.177, 2.37, 21.762], [4.307, 7.62, 22.058], [2.935, 0.622, 23.519], [8.186, 0.622, 23.519], [0.261, 0.595, 18.315], [6.822, 0.515, 19.27], [0.17, 5.867, 21.767], [8.18, 4.121, 23.533], [1.303, 3.808, 19.432], [6.865, 3.952, 19.806], [4.091, 0.664, 19.881], [9.663, 7.334, 16.371], [9.554, 4.117, 22.058], [2.931, 4.119, 23.528], [0.496, 0.616, 23.577], [1.582, 7.683, 19.798], [2.894, 5.865, 21.57], [6.335, 4.976, 16.35], [8.144, 5.865, 21.572], [7.873, 5.839, 19.491], [8.153, 2.381, 21.572], [0.177, 9.365, 21.759], [4.336, 9.471, 17.979], [4.04, 7.645, 19.849], [1.644, 2.37, 23.15], [8.183, 7.618, 23.523], [1.889, 1.721, 17.61], [5.742, 7.625, 23.588], [6.045, 6.381, 14.753], [2.835, 9.407, 19.456], [1.833, 6.803, 12.775], [9.471, 4.28, 19.919], [4.307, 4.121, 22.057], [6.895, 2.373, 23.155], [5.423, 9.37, 21.766], [5.194, 7.494, 15.987], [9.315, 0.619, 19.91], [9.899, 2.591, 18.44], [9.249, 7.526, 19.802], [3.938, 4.092, 19.886], [6.971, 8.098, 18.534], [0.492, 7.618, 23.582], [5.398, 4.147, 18.303], [5.746, 0.621, 23.58], [9.558, 7.616, 22.055], [5.74, 4.121, 23.586], [8.03, 9.436, 19.472], [4.312, 0.623, 22.054], [2.931, 7.618, 23.525], [6.89, 5.87, 23.158], [5.428, 2.374, 21.765], [7.944, 2.318, 19.354], [5.42, 5.873, 21.771], [5.076, 7.525, 18.003], [2.901, 9.368, 21.569], [2.52, 5.826, 19.365], [0.236, 7.711, 18.288], [6.743, 2.511, 17.75], [1.643, 9.366, 23.15], [1.544, 0.618, 19.829], [8.153, 9.368, 21.57], [2.843, 2.27, 19.416], [0.489, 4.117, 23.584], [9.564, 0.617, 22.052], [6.893, 9.37, 23.152], [1.412, 9.358, 17.914], [9.364, 9.54, 17.91], [1.639, 5.865, 23.154], [4.254, 2.467, 17.94], [5.393, 0.791, 17.707], [6.666, 10.205, 14.075], [6.955, 10.189, 16.476], [10.467, 6.14, 14.483], [5.256, 1.589, 12.882], [8.32, 5.589, 15.354], [7.691, 2.613, 11.772], [3.864, 5.764, 17.87], [3.426, 0.896, 13.47], [10.468, 3.611, 19.2], [0.378, 1.013, 16.129], [7.7, 5.164, 16.52], [8.356, 5.154, 17.679], [2.628, 1.464, 15.31], [5.139, 0.758, 15.655], [6.236, 0.055, 15.335], [10.208, 1.046, 14.856], [8.675, 9.156, 15.91], [1.746, 1.461, 16.245], [9.533, 6.354, 15.399], [6.007, 5.985, 19.0]]}, "structure_after_r2SCAN": {"cell_angstrom": [10.5, 10.5, 29.0], "elements": "O Si O O Si O O O O O O O Si Si O O Si Si O O Si O O O O O O Si Si O Si Si O Si Si Si O Si O O O Si Si O O O O O Si Si O O Si Si O O O O O O Si O O O O Si O O O O Si O O O O Hf O O Hf O O O O O O O Hf O O O O O O Hf O O O O Hf O O O Hf Hf O O Hf Hf O O O O O O O O Hf O Hf O Hf Hf O Hf O Hf O Hf O Hf Hf O Hf O O Hf O Hf Hf O O Hf O Hf O O O O O O O In B O B O O O B B In B B O", "tags": "11101010001001110000010010011111101100010101111100010010000101001011001012222211221111222121212211221211112221111112122212222121211121212221121111111111111111111111", "positions_angstrom": [[2.228, 1.895, 12.327], [2.106, 8.266, 12.271], [10.254, 1.827, 11.389], [10.174, 3.996, 5.412], [6.159, 2.424, 11.804], [6.128, 1.006, 5.89], [5.696, 1.72, 10.367], [4.032, 7.667, 8.514], [0.287, 7.834, 7.728], [8.171, 8.088, 8.078], [8.478, 8.874, 12.16], [9.475, 1.37, 5.804], [5.433, 10.312, 6.785], [4.314, 4.368, 9.474], [9.872, 8.514, 10.048], [0.573, 8.839, 12.409], [9.619, 8.668, 8.478], [2.504, 10.096, 7.046], [2.319, 4.42, 5.791], [2.261, 8.677, 6.244], [0.765, 8.012, 6.184], [6.898, 7.241, 10.111], [1.303, 0.606, 6.673], [10.314, 9.224, 5.573], [7.718, 7.641, 14.387], [5.412, 8.695, 6.467], [7.575, 3.194, 5.714], [0.58, 5.733, 12.779], [5.601, 7.669, 10.961], [4.593, 6.441, 11.151], [7.295, 8.683, 13.198], [8.959, 2.417, 10.62], [9.673, 3.796, 9.996], [4.936, 7.294, 7.21], [4.573, 5.033, 11.978], [0.758, 2.452, 12.523], [6.409, 2.52, 8.017], [6.594, 1.3, 9.078], [6.242, 6.45, 7.657], [5.803, 4.634, 9.462], [8.523, 5.543, 8.636], [9.84, 8.173, 11.61], [10.264, 0.127, 6.457], [8.168, 1.382, 9.582], [10.598, 1.934, 13.954], [3.11, 9.218, 13.069], [3.523, 4.271, 10.893], [6.096, 7.834, 12.525], [9.132, 2.937, 6.121], [0.816, 5.0, 6.045], [6.099, 10.469, 8.267], [2.362, 8.206, 10.646], [6.217, 2.586, 6.391], [9.75, 4.507, 8.51], [0.706, 4.14, 12.524], [9.269, 3.171, 7.725], [0.504, 5.069, 7.643], [4.152, 6.164, 6.333], [0.719, 6.55, 5.48], [4.792, 8.996, 10.445], [3.755, 4.588, 6.564], [4.583, 5.508, 13.548], [2.544, 9.824, 8.638], [3.454, 4.271, 8.127], [9.942, 6.547, 11.887], [7.463, 6.754, 8.649], [9.478, -0.145, 14.502], [5.814, 4.011, 12.063], [3.888, 0.28, 6.644], [4.923, 3.544, 6.065], [3.398, 8.746, 9.556], [9.679, 10.195, 7.92], [1.244, 5.647, 17.812], [3.119, 2.03, 21.371], [0.394, 2.022, 21.565], [4.523, 7.272, 21.861], [3.152, 0.273, 23.322], [8.403, 0.274, 23.322], [0.486, 0.264, 18.108], [7.042, 0.202, 19.116], [0.387, 5.518, 21.57], [8.397, 3.773, 23.336], [1.514, 3.485, 19.256], [7.073, 3.611, 19.626], [4.32, 0.335, 19.67], [9.77, 7.049, 16.232], [9.77, 3.769, 21.861], [3.147, 3.77, 23.331], [0.713, 0.267, 23.38], [1.775, 7.341, 19.595], [3.111, 5.516, 21.374], [6.483, 4.646, 16.151], [8.361, 5.516, 21.375], [8.132, 5.445, 19.286], [8.37, 2.032, 21.375], [0.394, 9.017, 21.562], [4.491, 9.124, 17.811], [4.244, 7.294, 19.674], [1.861, 2.021, 22.953], [8.4, 7.27, 23.326], [2.088, 1.447, 17.451], [5.959, 7.276, 23.391], [6.159, 6.101, 14.558], [3.016, 9.058, 19.26], [1.945, 6.64, 12.663], [9.689, 3.933, 19.719], [4.523, 3.773, 21.86], [7.112, 2.024, 22.958], [5.64, 9.021, 21.569], [5.379, 7.19, 15.834], [9.548, 0.285, 19.72], [10.123, 2.258, 18.238], [9.438, 7.18, 19.578], [4.158, 3.767, 19.703], [7.126, 7.898, 18.29], [0.709, 7.27, 23.386], [5.62, 3.829, 18.096], [5.963, 0.273, 23.383], [9.775, 7.268, 21.858], [5.956, 3.773, 23.39], [8.245, 9.117, 19.277], [4.529, 0.275, 21.857], [3.148, 7.269, 23.328], [7.107, 5.522, 22.961], [5.644, 2.025, 21.568], [8.155, 1.987, 19.145], [5.637, 5.524, 21.574], [5.278, 7.208, 17.833], [3.118, 9.02, 21.372], [2.728, 5.482, 19.169], [0.437, 7.366, 18.064], [6.946, 2.178, 17.567], [1.86, 9.017, 22.953], [1.771, 0.281, 19.627], [8.37, 9.02, 21.374], [3.06, 1.956, 19.226], [0.706, 3.768, 23.387], [9.78, 0.269, 21.856], [7.11, 9.021, 22.955], [1.601, 9.022, 17.722], [9.558, 9.247, 17.71], [1.856, 5.517, 22.957], [4.467, 2.156, 17.772], [5.56, 0.45, 17.591], [6.697, 9.978, 13.924], [7.074, 9.968, 16.309], [10.601, 5.916, 14.338], [5.386, 1.602, 12.924], [8.444, 5.327, 15.152], [7.794, 2.584, 11.764], [4.079, 5.432, 17.702], [3.58, 0.765, 13.399], [10.689, 3.27, 18.994], [0.619, 0.746, 15.927], [7.844, 4.837, 16.301], [8.531, 4.757, 17.451], [2.787, 1.568, 15.141], [5.142, 0.392, 15.548], [6.288, -0.213, 15.195], [10.363, 0.832, 14.703], [8.8, 8.92, 15.757], [1.932, 1.324, 16.066], [9.647, 6.097, 15.231], [6.288, 5.678, 18.772]]}, "run_times": ["melt and quench of 2 cells with the learned potential PET-MAD, 64 runs (164 atoms): 2,029 to 5,369 s each on 4 vCPUs (AMD EPYC, Intel Xeon).", "r²SCAN relaxation, 127 runs (164 atoms): 110 to 740 s each on 16 vCPUs (AMD EPYC, Intel Xeon).", "HSE06 single point, 4 runs (164 atoms): 589 to 679 s each on 16 vCPUs (AMD EPYC)."]}